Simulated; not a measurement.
{"formula": "LaP", "space_group": "Fm-3m", "property": "surface energy and work function", "of": {"face": "(1 1 1)", "termination": "half a plane of La, with P at 1.75 Å beneath it as cut"}, "method": {"name": "r²SCAN+rVV10 on a slab", "program": "dft", "known_error": "In our r²SCAN tests, work functions were 0.2 eV too low on average and up to 0.7 (37 faces of 16 crystals), and five elements' mean surface energies within 21% of measurement; compounds' are untested."}, "notes": ["The surface stress is rough: in our test on one face of a metal, it went from 0.8 to 1.9 N/m with the mesh and the thickness.", "The cut leaves half of one plane on each side, and a face that ends in a whole plane can have very different values.", "The cut breaks 18.9 La–P (3.03 Å) bonds per nm², for the two new faces together.", "The slab is bare and stoichiometric. A learned potential (PET-OMat) chose its cut and starting positions, from which r²SCAN+rVV10 relaxed it. A reconstruction may have been missed, and no other thickness was tried."], "caution": "Some of these results are doubtful; see the notes after them.", "values": {"surface_energy_J_per_m2": 1.71, "work_function_eV": null, "tensile_surface_stress_averaged_over_directions_N_per_m": -0.5, "outer_atoms_move_out_from_slab_middle_A": {"La": -0.35}}, "structure": {"cell": {"a": 6.05}, "sites": [["La", "4a", 0, 0, 0], ["P", "4b", 0.5, 0.5, 0.5]], "relaxed_in": "r²SCAN+rVV10", "starting_structure": "a measured one from the Crystallography Open Database", "slab": {"atoms": 16, "thickness_A": 14.0, "surface_cell": {"a": 4.28, "b": 7.41, "gamma": 90.0}}}, "ground_state": {"method": "r²SCAN+rVV10", "program": "dft", "energy_above_hull_meV_per_atom": 0, "magnetic_order": "none"}, "notes_on_the_results": {"notes": ["The crystal has next to no gap, but the slab has one of 0.51 eV, and its Fermi level is taken at the middle of that. So its levels are unreliable, and aren't given as values.", "Another cut of this face gives 1.74 J/m².", "The remaining notes are on the crystal's structure and ground state.", "The ground state's bands, in r²SCAN+rVV10, touch or overlap only slightly, and that functional can close a real gap."]}, "run_times": {"this_property": ["The learned potential PET-OMat, first guess at the structure, which DFT may not use (2 atoms): 6 s on 4 vCPUs (AMD EPYC).", "The learned potential PET-OMat, screening and relaxations of candidate slabs, 3 runs (at most 112 atoms): from 19 s (1 face) to 41 s (8 faces) on 16 vCPUs (Intel Xeon), summing to 80 s.", "r²SCAN+rVV10 relaxation in a fixed cell, 5 runs (cell with vacuum): from 10 s (10 atoms, 81 k-points, 4 steps) to 30 s (28 atoms, 30 k-points, 4 steps) on 16 vCPUs, summing to 1.7 min.", "r²SCAN+rVV10 single point, 5 runs: from 31 s (2 atoms, 3,627 k-points) to 66 s (4 atoms, 1,976 k-points) on 4 vCPUs, summing to 3.6 min.", "r²SCAN+rVV10 single point, 4 runs (cell with vacuum): from 14 s (14 atoms, 117 k-points) to 38 s (28 atoms, 63 k-points) on 16 vCPUs (AMD EPYC), summing to 95 s.", "r²SCAN+rVV10 single point with band energies, 3 runs (cell with vacuum): from 29 s (16 atoms, 104 k-points, bands at 26 k-points) to 38 s (28 atoms, 63 k-points, bands at 16 k-points) on 16 vCPUs (AMD EPYC), summing to 98 s.", "Together these used 1.9 vCPU-hours.", "These runs were for 5 cuts of its faces together."]}}